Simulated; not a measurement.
{"formula": "CaMgSi", "space_group": "P-62m", "property": "spin–orbit splittings at the band edges", "method": {"name": "r²SCAN with spin–orbit coupling", "program": "dft", "known_error": "In our tests on 11 semiconductors with no atom heavier than tellurium, r²SCAN's split-off energies were typically 5% under the measured ones (in Carrier and Wei, arXiv:cond-mat/0403409), while its gaps are usually too narrow, and its spin splittings have had only one test against measurement (Sakano et al., arXiv:1205.3005)."}, "notes": ["The bands, and so the gap, were made self-consistent with spin–orbit coupling, with no atom moved."], "caution": "The crystal's structure or ground state is in some doubt; see the notes after the results.", "structure": {"cell": {"a": 7.273, "c": 4.456}, "sites": [["Ca", "3f", 0.4235, 0, 0], ["Mg", "3g", 0.7486, 0, 0.5], ["Si", "1a", 0, 0, 0], ["Si", "2d", "1/3", "2/3", 0.5]], "relaxed_in": "r²SCAN", "starting_structure": "a calculated one from the Open Quantum Materials Database"}, "values": {"r²SCAN_gap_without_the_coupling_eV": 0.12, "r²SCAN_gap_with_the_coupling_eV": 0.12, "valence_top_at": "Γ", "conduction_bottom_at": "Γ", "valence_spin_splitting_meV": 0, "valence_spin_splitting_coefficient_α_eV_Å": "under 0.05", "conduction_spin_splitting_meV": 0, "conduction_spin_splitting_coefficient_α_eV_Å": "under 0.05"}, "measured": ["Measured on CaMgSi (Pnma): band gap 0.26 eV (photoemission)."], "ground_state": {"method": "r²SCAN", "program": "dft", "energy_above_hull_meV_per_atom": 13, "magnetic_order": "none"}, "notes_on_the_results": {"notes": ["Without the coupling, the valence edge at Γ has three levels within 184 meV. With it, the second pair of levels there lies 174 meV lower than the first, and the third 194 meV lower. The closest fit to one threefold level has a split-off energy of 28 meV. That doesn't count as a value, since unrelated levels can fit so small an energy by chance.", "Without the coupling, the conduction edge isn't a threefold level that lies clear of the other bands, so it gets no split-off energy.", "Spins at the valence edge: the band's two branches lie within 1 meV of each other. Near Γ they have no splitting that is linear in k, or one with a coefficient under 0.05 eV Å.", "Spins at the conduction edge: the band's two branches lie within 1 meV of each other. Near Γ they have no splitting that is linear in k, or one with a coefficient under 0.05 eV Å.", "The remaining notes are on the crystal's structure and ground state.", "The crystal lies 13 meV per atom above another structure of this formula, a measured one (COD 4000954) in space group Pnma.", "In r²SCAN, a gap as narrow as this crystal's is often half the real one, or less."]}, "run_times": {"this_property": ["r²SCAN+SOC single point with band energies (9 atoms, 96 k-points, with a search for the band edges over many further k-points): 15 s on 16 vCPUs (AMD EPYC)."]}}